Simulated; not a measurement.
{"formula": "LaMgSiH", "space_group": "P4/nmm", "property": "relaxed structure and formation energy", "method": {"name": "r²SCAN", "program": "dft", "known_error": "On compounds other than oxides and halides in our tests, it missed measured formation enthalpies by 0.06 eV per atom and volumes by 1.6% on average. Its competing phases and elements may have used any of our builds. Put on one zero, their energies agreed within 0.13 meV per atom in nine of ten, but about one magnetic run in fifty ended in another state."}, "notes": ["A learned potential took the relaxation's first steps, and DFT finished it. No distortion of lower symmetry was looked for, except any that an order of spins or orbitals brings, so the crystal may be unstable against one.", "The hull is built from a list of measured and predicted phases of these elements, in the same method. Most of those were relaxed by a learned potential and then loosely by DFT, which in a few left the potential's cell as it was.", "The formation energy leaves out zero-point energy, which matters with so much hydrogen.", "The formation energy is relative to double hcp La, hcp Mg, diamond Si and H₂ molecules.", "Our list of phases has no other structure of this formula, so none was compared."], "caution": "Some of these results are doubtful; see the notes after them.", "values": {"formation_energy_eV_per_atom": -0.653, "energy_above_hull_meV_per_atom": 0, "cohesive_energy_eV_per_atom": 3.81, "band_gap_eV": 0.0, "states_at_fermi_level_per_eV_per_atom": 0.03, "unenhanced_sommerfeld_coefficient_mJ_per_K2_per_mol_of_atoms": 0.07, "density_g_per_cm3": 4.26, "volume_Å3_per_atom": 18.74, "magnetic_order": "none", "dimensions_of_bonding": 3, "is_polar": false, "nearest_neighbours_Å": {"La–H": 2.45, "Mg–Si": 2.74}, "neighbours": {"La": "4 H at 2.45 Å, 5 Si (4 at 3.27 and 1 at 3.51 Å), 4 Mg at 3.59 Å and 4 La at 3.83 Å", "Mg": "4 Si at 2.74 Å and 4 Mg at 3.05 Å", "Si": "4 Mg at 2.74 Å and 4 La at 3.27 Å [1 more La at 3.51 Å]", "H": "4 La at 2.45 Å [HLa₄ tetrahedron, angles 103 to 123°]"}, "lowest_mixture_of_other_formulas": [{"formula": "LaSiH", "space_group": "Cmcm", "share_of_atoms": 0.75, "formation_energy_eV_per_atom": -0.814, "structure_is_from": "Alexandria"}, {"formula": "Mg", "share_of_atoms": 0.25}], "energy_above_that_mixture_meV_per_atom": -42}, "structure": {"origin_choice": 2, "cell": {"a": 4.31, "c": 8.072}, "sites": [["La", "2c", 0.25, 0.25, 0.3561], ["Mg", "2a", 0.75, 0.25, 0], ["Si", "2c", 0.25, 0.25, 0.791], ["H", "2b", 0.75, 0.25, 0.5]], "relaxed_in": "r²SCAN", "before_relaxation": {"source": "a guess, made by putting other elements into another crystal's structure, and relaxing or resizing it with learned potentials", "space_group": "P4/nmm", "origin_choice": 2, "cell": {"a": 4.333, "c": 8.001}, "sites": [["La", "2c", 0.25, 0.25, 0.3544], ["Mg", "2a", 0.75, 0.25, 0], ["Si", "2c", 0.25, 0.25, 0.7897], ["H", "2b", 0.75, 0.25, 0.5]]}}, "notes_on_the_results": {"notes": ["The states at the Fermi level are averaged over about 0.1 eV. Its bands overlap so little that this average may be what gives it most of them, so they and the Sommerfeld coefficient are only rough.", "Through its 4 H, La shares edges with 4 La, and corners with 4 La (La–H–La 123°). That count leaves out Mg and Si.", "The relaxed crystal is itself among the listed phases, one built by analogy with a form of LaMgGeH.", "No moments survive from a start with parallel spins.", "It has no gap, as the valence and conduction bands overlap, by at least 0.15 eV.", "Its bands, in r²SCAN, touch or overlap only slightly, and that functional can close a real gap."]}, "run_times": {"relaxation_and_ground_state": ["The learned potential PET-MAD, first guess at the structure, which DFT may not use (8 atoms): 12 s on 4 vCPUs (Intel Xeon).", "r²SCAN single point, 5 runs (8 atoms): from 11 s (192 k-points, light settings) to 17 s (192 k-points, spin-polarised, light settings) on 4 vCPUs (Intel Xeon), summing to 74 s.", "r²SCAN relaxation (8 atoms, 128 k-points, 5 steps): 13 s on 4 vCPUs (Intel Xeon).", "r²SCAN single point with band energies, 3 runs (8 atoms, 294 k-points): from 10 s (bands at 6 k-points) to 17 s (bands at 158 k-points) on 4 vCPUs (Intel Xeon), summing to 42 s.", "r²SCAN single point with band energies (8 atoms, 294 k-points, bands at 470 k-points): 9 s on 16 vCPUs (Intel Xeon).", "Together these used 12 vCPU-minutes."]}}